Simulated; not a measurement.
{"formula": "Rb3ThU2O9", "space_group": "P3m1", "property": "band gap", "method": {"name": "HSE06, without phonons or spin–orbit coupling", "program": "dft", "known_error": "We have no test on such magnets, and in our tests on four magnetic dioxides of actinides HSE06 missed the measured gap by 0.3 eV on average."}, "notes": ["The least direct gap is taken within one spin.", "Spin–orbit coupling, which is left out, splits a partly filled f shell, and may change this gap markedly.", "The remaining notes are on the crystal's structure and ground state.", "The ground state's moments on uranium are the spins alone, without the orbital moments that spin–orbit coupling brings. The real moments on uranium, and their order, may be quite different, or they may vanish.", "r²SCAN+U can choose the wrong magnetic order, or give one to a crystal that really has none.", "With a U, an order of the f orbitals can distort a crystal far more than it really does."], "caution": "The crystal's structure or ground state is in some doubt; see the notes after the results.", "structure": {"cell": {"a": 6.208, "c": 7.606}, "sites": [["Rb", "1a", 0, 0, 0], ["Rb", "1b", "1/3", "2/3", 0.332], ["Rb", "1c", "2/3", "1/3", 0.6653], ["Th", "1a", 0, 0, 0.4974], ["U", "1b", "1/3", "2/3", 0.8371], ["U", "1c", "2/3", "1/3", 0.1631], ["O", "3d", 0.1762, 0.8238, 0.6793], ["O", "3d", 0.4959, 0.5041, 0.9954], ["O", "3d", 0.8269, 0.1731, 0.3234]], "relaxed_in": "r²SCAN+U (U = 1 eV on uranium)", "starting_structure": "a calculated one from the Alexandria database"}, "values": {"band_gap_eV": 2.87, "gap_type": "between opposite spins", "valence_top_at": "K", "conduction_bottom_at": "A", "least_direct_gap_eV": 2.9, "least_direct_gap_at": "A", "band_gap_with_spin_orbit_eV": null, "sizes_of_the_largest_moments_within_atomic_spheres_μB": {"U": 0.88}}, "ground_state": {"method": "r²SCAN+U", "program": "dft", "energy_above_hull_meV_per_atom": 48, "band_gap_eV": 1.42, "band_gap_with_spin_orbit_eV": 1.16, "magnetic_order": "ferromagnetic", "kind_of_order_is_decided_in_this_method": false}, "notes_on_the_results": {"notes": ["The valence top is in the majority spin, and the conduction bottom in the other.", "HSE06 with spin–orbit coupling isn't set up here for magnets. The change that the coupling makes in r²SCAN+U would leave a gap of 2.60 eV, but what it does to this partly filled shell there needn't hold in HSE06.", "The remaining notes are on the crystal's structure and ground state.", "The crystal's structure is within 0.1 Å of space group P-3m1.", "The crystal's relaxation began in space group P-3m1 with 15 atoms in the primitive cell, and didn't keep that symmetry.", "The magnetic order is undecided, since the lowest states are too close to rank with confidence."]}, "run_times": {"this_property": ["HSE06 single point with band energies, 2 runs (15 atoms, 36 k-points, bands at 3 k-points, spin-polarised): 2.2 to 2.5 min each on 16 vCPUs (Intel Xeon).", "PBEsol+U single point, 2 runs (15 atoms, 18 k-points, spin-polarised): 13 to 14 s each on 4 vCPUs (AMD EPYC).", "PBEsol+U search for the lowest filling of the orbitals (15 atoms, 18 k-points, spin-polarised, light settings): 85 s on 4 vCPUs (AMD EPYC).", "Together these used 83 vCPU-minutes."]}}